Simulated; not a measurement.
{"formula": "Na2LiAgCl4", "space_group": "Imma", "property": "Bader charges", "method": {"name": "r²SCAN, with Bader's analysis of the density", "program": "our DFT code", "known_error": "In our tests on over 100 crystals, our DFT code's and VASP's mean charges of an element differed by 0.01 e in the median, and by about 0.3 e at most, in perchlorates, where our DFT code's match a calculation with all the electrons."}, "notes": ["Sites are numbered by element in the order of the structure's list, and are given only where an element's atoms differ by 0.05 e or more.", "A Bader charge is not an oxidation state: in a salt it's usually smaller, and in an alloy it also counts how the atoms share the space.", "Our own script averages the atoms' charges, and gives any maximum of the density on a bond between two like atoms of a non-metal or metalloid to those atoms.", "The remaining notes are on the crystal's structure and ground state.", "r²SCAN puts Cu's and Ag's filled d levels too high, so such a compound's gap is typically 1 to 2 eV too narrow, and can close."], "structure": {"cell": {"a": 7.741, "b": 7.81, "c": 10.988}, "sites": [["Na", "4a", 0, 0, 0], ["Na", "4c", 0.25, 0.25, 0.25], ["Li", "4d", 0.25, 0.25, 0.75], ["Ag", "4b", 0, 0, 0.5], ["Cl", "8h", 0, 0.0132, 0.7506], ["Cl", "8i", 0.2495, 0.25, 0.9921]], "relaxed_in": "r²SCAN", "starting_structure": "a calculated one from the Alexandria database"}, "values": {"mean_charges_e": {"Na": 0.88, "Li": 0.93, "Ag": 0.61, "Cl": -0.82}, "charges_of_unlike_sites_e": {"Cl1": -0.85, "Cl2": -0.8}, "mean_basin_volumes_Å3": {"Na": 9.0, "Li": 4.0, "Ag": 19.2, "Cl": 31.2}}, "ground_state": {"method": "r²SCAN", "program": "our DFT code", "energy_above_hull_meV_per_atom": 19, "magnetic_order": "none"}, "run_times": {"this_property": ["Our DFT code, r²SCAN single point with Bader charges (16 atoms, 5×5×5 k-mesh): 32 s on 4 vCPUs (Intel Xeon)."]}}